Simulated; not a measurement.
{"formula": "TiBi2", "space_group": "Fddd", "property": "Bader charges", "method": {"name": "r²SCAN, with Bader's analysis of the density", "program": "our DFT code", "known_error": "In our tests on over 100 crystals, our DFT code's and VASP's mean charges of an element differed by 0.01 e in the median, and by about 0.3 e at most, in perchlorates, where our DFT code's match a calculation with all the electrons."}, "notes": ["A Bader charge is not an oxidation state: in a salt it's usually smaller, and in an alloy it also counts how the atoms share the space.", "Our own script averages the atoms' charges, and gives any maximum of the density on a bond between two like atoms of a non-metal or metalloid to those atoms.", "Electrons between the atoms, as in an electride, count as an atom's unless the density has a maximum there.", "The values leave out spin–orbit coupling."], "values": {"mean_charges_e": {"Ti": 1.01, "Bi": -0.51}, "mean_basin_volumes_Å3": {"Ti": 13.1, "Bi": 29.9}}, "structure": {"origin_choice": 2, "cell": {"a": 5.798, "b": 10.242, "c": 19.638}, "sites": [["Ti", "16g", 0.125, 0.125, 0.2513], ["Bi", "16f", 0.125, 0.292, 0.125], ["Bi", "16g", 0.125, 0.125, 0.5467]], "relaxed_in": "r²SCAN", "starting_structure": "a calculated one from the Open Quantum Materials Database"}, "ground_state": {"method": "r²SCAN", "program": "our DFT code", "energy_above_hull_meV_per_atom": 2, "magnetic_order": "none"}, "run_times": {"this_property": ["Our DFT code, r²SCAN single point with Bader charges (12 atoms, 320 k-points): 9 s on 16 vCPUs (AMD EPYC)."]}}